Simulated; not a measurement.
{"formula": "Ba3Sn4Bi", "space_group": "I4/mcm", "property": "orbital make-up of the electronic states", "method": {"name": "r²SCAN, with Löwdin's projections of the states", "program": "our DFT code", "known_error": "In our tests on 61 crystals, our DFT code and VASP agreed within 0.05 eV on a centre and 1 point on a share nine times in ten, but another choice of orbitals often changes a share by 10 to 60% of itself, and typically moves a centre by 0.1 eV, or by 0.3 for an early metal's d and 0.7 for a metal's p."}, "notes": ["Our DFT code projects the states on free atoms' orbitals, made orthogonal by Löwdin's method, and our own script averages over energy, so counts and shares are approximate.", "A shell's centre is the mean energy of the middle 80% of its filled states, over all its element's atoms, and its marks are the means around their 10% and 90% points. Its count includes its share of the bonds, so a formally empty shell has one too.", "Energies are from the Fermi level, and states are counted down to −17 eV. A shell may have gaps between its marks, so its centre is a mean and needn't be a level. Weight in a distant band can pull a mark far out, and the centre too.", "Densities of states are of both spins, and are converged to about 5%, except beside narrow peaks and in dips. Those at the Fermi level are averaged over about 0.1 eV, so beside a steep edge they take in its tail.", "The rest of the states lies in shells that aren't named, such as most elements' outer s, or in no orbital, as between the atoms. Most metals' empty p shells aren't projected on, so their neighbours' counts and shares take in part of that weight.", "The empty d shell of Ba is projected on for the shares, and not for the counts.", "The d shell of Ba is wide enough to take in part of the neighbours' states, so its weight at the Fermi level can be too high.", "These states are calculated without spin–orbit coupling, which would split Ba 5p, Bi 6p and Sn 5p."], "values": {"filled_shells": {"Ba 5p": {"electrons_per_atom": 6.0, "centre_eV": -13.64, "lower_mark_eV": -13.8, "upper_mark_eV": -13.3}, "Sn 5s": {"electrons_per_atom": 1.6, "centre_eV": -6.87, "lower_mark_eV": -9.1, "upper_mark_eV": -3.6}, "Sn 5p": {"electrons_per_atom": 3.0, "centre_eV": null, "lower_mark_eV": null, "upper_mark_eV": -0.6}, "Bi 6s": {"electrons_per_atom": 1.8, "centre_eV": -9.66, "lower_mark_eV": -10.9, "upper_mark_eV": -9.3}, "Bi 6p": {"electrons_per_atom": 4.6, "centre_eV": -0.99, "lower_mark_eV": -2.5, "upper_mark_eV": -0.2}}, "states_at_the_fermi_level_per_eV_per_atom": 0.58, "mean_states_per_eV_per_atom_in_ranges_from_the_fermi_level": {"−1.5 to 0 eV": 0.78, "−0.3 to 0 eV": 0.61, "0 to 0.3 eV": 0.37, "0 to 1.5 eV": 0.33}, "shares_at_the_fermi_level_percent": {"Sn 5p": 37, "Bi 6p": 32, "Ba 5d": 22, "Sn 5s": 4, "the rest": 5}, "states_at_the_fermi_level_per_eV_per_atom_of_its_element": {"Ba 5d": 0.34, "Sn 5s": 0.05, "Sn 5p": 0.43, "Bi 6s": 0.004, "Bi 6p": 1.51}}, "structure": {"cell": {"a": 9.287, "c": 13.468}, "sites": [["Ba", "4a", 0, 0, 0.25], ["Ba", "8h", 0.1627, 0.6627, 0], ["Sn", "16l", 0.1419, 0.6419, 0.3026], ["Bi", "4c", 0, 0, 0]], "relaxed_in": "r²SCAN", "starting_structure": "a calculated one from the Materials Project"}, "ground_state": {"method": "r²SCAN", "program": "our DFT code", "energy_above_hull_meV_per_atom": 25, "magnetic_order": "none"}, "notes_on_the_results": {"notes": ["Part of Sn 5p lies far down, among the s bands, which pull its lower mark down to −6.4 eV, and can pull its centre too, which comes out at −2.04 eV, so neither is given as a value.", "Within 1.5 eV of the Fermi level the density of states, per eV and atom and averaged over about 0.1 eV, is highest (1.16) at −1.20 eV. It stays above half of that from −2.18 to −0.93 eV, which reaches beyond those 1.5 eV. Within 1.5 eV of the Fermi level it is lowest (0.062) at +0.45 eV."]}, "run_times": {"this_property": ["Our DFT code, r²SCAN single point with density of states, 2 runs (16 atoms, 6×6×6 k-mesh, 10×10×10 k-mesh for the density of states): 59 to 65 s each on 16 vCPUs (AMD EPYC).", "Of these, the runs added for the analysis of the shells (methods run: r²SCAN) used 16 vCPU-minutes.", "Of these, the runs added for the analysis of the Fermi level (methods run: r²SCAN) used 17 vCPU-minutes.", "A calculation may also rest on runs that weren't added for it."]}}